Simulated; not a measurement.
{"property": "core-level binding energies and their shifts (XPS)", "surface": "Ge(100)-(2×1), with one H on each dimer atom", "species": "InMe3 (trimethylindium), after a reaction on the surface. It is split into C2H6In (bonded to the surface's Ge) and CH3 (bonded to the surface's Ge). Within the adsorbate 1 In–C bond opened. Within the slab 1 Ge–Ge bond opened.", "structure_from": "r²SCAN+rVV10 in our DFT code relaxed it, after a search with a learned potential. That search was for the whole adsorbate and met this product on the way, so other products may lie lower, and the barrier to it wasn't calculated. In that functional it lies at -0.91 eV from the clean slab and the free adsorbate.", "series": ["Core levels of the products of the adsorption of the compounds MMe3 on Ge(100)-(2×1), with one H on each dimer atom, changing the central atom M", "Core levels of the products of the adsorption of InMe3 on H-ended (100) faces, changing the semiconductor", "Core levels of the products of the adsorption of InMe3 on H-ended Ge, changing the face", "Core levels of the products of the adsorption of InMe3 on Ge(100), changing how the surface is ended"], "slab": "The slab was cut from the bulk crystal, with 7 atomic layers and an H-capped back. The lowest 2 layers and their H are held. Here its cell has 56 Ge, 33 H, In and 3 C in all, on 1.28 nm², which makes 0.78 of the added species per nm².", "definition": "A binding energy is the energy that takes one electron out of that atom's core shell, with the other electrons relaxed and the nuclei held, as in the main line of an X-ray photoelectron spectrum (XPS). It counts from the clean face's vacuum level, with the substrate's own lines held where they are on the clean face, as spectra are aligned in practice. A measured spectrum counts from the sample's Fermi level, and so lies several eV lower, so it's the distances between the lines here, the substrate's included, that compare with one. A shift is this line less the other, so that a positive one is a higher binding energy. Its initial-state part is the change in the depth of the shell's Kohn–Sham level without a hole, and its final-state part is the rest, which is negative where the hole is better screened. Satellites, multiplets and vibrations are left out.", "method": "Plane-wave PAW DFT in VASP 6.6.1, in r²SCAN, HSE06 and PBEsol, all on that one structure, with a cutoff of 450 eV, real-space projectors, Gaussian smearing of 0.05 eV, a shifted 2×2 mesh, and the Coulomb kernel cut off across the vacuum. The PAW files are Ge_d, H, In_d and C. Each energy is the difference of two self-consistent total energies, with and without the hole (ΔSCF). The hole is spherical and has no spin, and the rest of the core is frozen. The runs have no spin. The electron leaves the slab. Our own classical correction turns the thin slab, with a hole in every cell, into a thick solid with one hole. It treats the hole as a charge in a layered dielectric (after Komsa and Pasquarello, Phys. Rev. Lett. 110, 095505, 2013), whose permittivity is the slab's own answer to a field in r²SCAN. With a hole the bands' fillings are held, with few or no empty bands, so VASP's warnings of too few bands and of their order are expected. The energy is minimised until a step gains under 3 meV, or for at most 16 steps (twice, if those still gain over 30), in PBEsol from the ground state's orbitals, and then in each other functional from the last one's. That aims at the state which grows out of the ground state, though where the hole pulls an empty level down, electrons can drift into it. Ge's 3d shell is in the valence, so a hole in its 3p shell stands in for one in 3d. HSE06 took one point of that mesh, plus r²SCAN's change from there to the whole mesh. Charges are Bader's, from critic2, and count the hole's own. They're only a rough guide to a shift, since a hole makes its atom's basin swell, and the border between two atoms of one element moves easily. So a species' gain of Bader electrons overstates what the hole draws from the slab, most of all where its atom is bonded to the surface. A bond here is a distance within about 0.4 Å of the sum of two covalent radii.", "scale": "The calculation gives only differences, so each functional is made to match one measured line of each element, which no shift depends on: In 3d5/2 at 443.9 eV from the Fermi level in indium (as given by the X-Ray Data Booklet), with HSE06 made to match r²SCAN on InMe3 gas instead; C 1s at 290.84 eV in CH4 gas (as given by Wang and Chong, 2025); Ge 3d5/2 at 36.85 eV in GeH4 gas (our estimate from the unresolved doublet's 36.9 eV in Perry and Jolly, 1973, on a later calibration). ", "known_errors": "Our lab check was on bare and ended faces of Si, Ge, diamond and SiC, small organic molecules on Si and Ge, and bare III–V faces. r²SCAN missed 31 measured shifts between two lines of one element in one sample by 0.12 eV on average, or 25% of their mean size (HSE06 by 0.12 eV and PBEsol by 0.14 eV), and by 0.6 at most, and had the right sign in 24 of the 25 of 0.2 eV or more. It missed 6 distances between lines of unlike elements by 0.17 eV on average, or 0.06% (HSE06 by 0.16 eV and PBEsol by 0.24 eV), and by 0.3 at most. In a change of those from one species or surface to another it missed by 0.23 eV, or 25% of the changes' mean size. That met our own marks. It had no case like this one, with such a species on this sort of substrate, so these values' errors may be larger. The scale of In is set in a metallic crystal, and carries over to other materials less well. On such scales r²SCAN's binding energies of gases were off from measurements by -0.1 to +0.1 eV for Sn, -1.2 to -0.3 eV for Ti, -1.1 to -0.3 eV for Cr, +0.3 to +0.4 eV for Fe and +0.2 to +0.9 eV for Co (at most 0.3%), and no other element was tested. A distance between such a line and another element's has that error too, and shifts between like compounds should be surer. On the molecules by which we chose the PAW files, r²SCAN's shifts differed on average from those of all-electron PySCF, whose whole core relaxes, by 0.04 eV for In (2%; 3 molecules; 0.08 eV in the final-state part alone), 0.05 eV for C (1%; 10 molecules; 0.03 eV in the final-state part alone) and 0.04 eV for Ge (1%; 5 molecules; 0.10 eV in the final-state part alone). In tests on a few insulators and semiconductors, a line moved by 0.03 eV on average and 0.16 at most with the holes twice as far apart, at the same coverage (21 holes, in PBEsol); by 0.03 eV on average and 0.10 at most with a thicker slab (9 holes, in PBEsol); by 0.01 eV on average and 0.08 at most with a finer k-mesh (15 holes, in PBEsol); by 0.03 eV on average and 0.13 at most with a cutoff of 600 eV and exact projectors (9 holes, in r²SCAN). No shift of a surface species from a free molecule was checked against measurements, and such a one also has the error of the face's vacuum level. The lines are for this coverage, and include the field of the species in the other cells. In three PBEsol tests outside metals, a quarter of the coverage moved a line by 0.14 to 0.37 eV, or 14 to 27% of the species' change to the vacuum level. A line also depends on its structure: bonds 0.02 Å shorter moved one molecule's Hf 4f by 0.22 eV.", "substrate": {"about": "Its own lines are of a hole on one atom near the clean slab's middle, which is only 4 Å under its outermost atoms, moved by their initial-state shifts to the mean of that element's atoms there.", "binding_energy_eV": {"Ge 3d5/2": {"r²SCAN": 33.66, "HSE06": 33.71, "PBEsol": 33.7}}, "standard_deviation_of_those_atoms'_levels_in_r²SCAN_eV": {"Ge": 0.12}, "electronic_permittivity_in_the_slab's_middle_in_r²SCAN": 13.4, "change_of_the_vacuum_level_from_the_clean_face's_in_r²SCAN_eV": -0.39}, "lines": [{"line": "In 3d5/2", "atom": "In1", "which_is": "In in C2H6In, bonded to 2 C, and to Ge of the surface", "atoms_like_it_with_itself": 1, "bond_lengths_ang": {"C": [2.17, 2.17], "surface Ge": [2.63]}, "height_over_the_clean_face's_outermost_heavy_atom_ang": 2.7, "binding_energy_eV": {"r²SCAN": 449.3, "HSE06": 449.29, "PBEsol": 449.22}, "shifts": [{"from": "free InMe3's In bonded to 3 C", "eV": {"r²SCAN": -1.19, "HSE06": -1.2, "PBEsol": -1.29}, "initial-state_part_in_r²SCAN_eV": 0.86, "final-state_part_in_r²SCAN_eV": -2.05}], "in_r²SCAN": {"bader_charge_without_and_with_the_hole_e": [1.01, 1.22], "species'_gain_of_bader_electrons_with_the_hole": 0.52, "correction_for_the_hole's_images_already_included_eV": 2.71}}, {"line": "C 1s", "atom": "C2", "which_is": "C in CH3, bonded to 3 H, and to Ge of the surface", "atoms_like_it_with_itself": 1, "bond_lengths_ang": {"H": [1.09, 1.09, 1.09], "surface Ge": [1.98]}, "height_over_the_clean_face's_outermost_heavy_atom_ang": 1.8, "binding_energy_eV": {"r²SCAN": 289.09, "HSE06": 289.1, "PBEsol": 289.06}, "shifts": [{"from": "free InMe3's C bonded to 3 H and In", "eV": {"r²SCAN": -0.26, "HSE06": -0.28, "PBEsol": -0.41}, "initial-state_part_in_r²SCAN_eV": 1.52, "final-state_part_in_r²SCAN_eV": -1.78}], "in_r²SCAN": {"bader_charge_without_and_with_the_hole_e": [-0.43, -1.25], "species'_gain_of_bader_electrons_with_the_hole": 0.44, "correction_for_the_hole's_images_already_included_eV": 2.6}}, {"line": "C 1s", "atom": "C3", "which_is": "C in C2H6In, bonded to 3 H and In", "atoms_like_it_with_itself": 2, "bond_lengths_ang": {"H": [1.09, 1.09, 1.09], "In": [2.17]}, "height_over_the_clean_face's_outermost_heavy_atom_ang": 3.8, "binding_energy_eV": {"r²SCAN": 288.43, "HSE06": 288.45, "PBEsol": 288.5}, "shifts": [{"from": "free InMe3's C bonded to 3 H and In", "eV": {"r²SCAN": -0.92, "HSE06": -0.94, "PBEsol": -0.98}, "initial-state_part_in_r²SCAN_eV": 0.63, "final-state_part_in_r²SCAN_eV": -1.55}], "in_r²SCAN": {"bader_charge_without_and_with_the_hole_e": [-0.4, -1.22], "species'_gain_of_bader_electrons_with_the_hole": 0.34, "correction_for_the_hole's_images_already_included_eV": 2.96}}, {"line": "Ge 3d5/2", "atom": "Ge4", "which_is": "surface Ge bonded to H and 2 Ge, and to In of the species", "atoms_like_it_with_itself": 1, "bond_lengths_ang": {"H": [1.56], "Ge": [2.45, 2.45], "species In": [2.63]}, "height_over_the_clean_face's_outermost_heavy_atom_ang": 0.2, "binding_energy_eV": {"r²SCAN": 33.58, "HSE06": 33.64, "PBEsol": 33.63}, "shifts": [{"from": "the substrate's own line", "eV": {"r²SCAN": -0.07, "HSE06": -0.06, "PBEsol": -0.08}, "initial-state_part_in_r²SCAN_eV": -0.32, "final-state_part_in_r²SCAN_eV": 0.25}], "in_r²SCAN": {"bader_charge_without_and_with_the_hole_e": [0.11, -0.1], "correction_for_the_hole's_images_already_included_eV": 2.41}}, {"line": "Ge 3d5/2", "atom": "Ge5", "which_is": "surface Ge bonded to H and 2 Ge, and to C of the species", "atoms_like_it_with_itself": 1, "bond_lengths_ang": {"H": [1.54], "Ge": [2.44, 2.44], "species C": [1.98]}, "height_over_the_clean_face's_outermost_heavy_atom_ang": 0.1, "binding_energy_eV": {"r²SCAN": 34.1, "HSE06": 34.14, "PBEsol": 34.08}, "shifts": [{"from": "the substrate's own line", "eV": {"r²SCAN": 0.44, "HSE06": 0.43, "PBEsol": 0.37}, "initial-state_part_in_r²SCAN_eV": 0.05, "final-state_part_in_r²SCAN_eV": 0.39}], "in_r²SCAN": {"bader_charge_without_and_with_the_hole_e": [0.67, 0.44], "correction_for_the_hole's_images_already_included_eV": 2.34}}], "agreement_of_the_functionals": {"shifts_whose_sign_they_agree_on": 4, "shifts_whose_sign_they_disagree_on": 0, "other_shifts_within_0.1_eV_of_zero_in_one_or_more": 1, "their_mean_span": "0.08 eV, or 14% of the shifts' mean size"}, "clean_face's_top_atoms'_binding_energies_in_r²SCAN_eV": ["Ge bonded to H and 3 Ge, 0.0 Å deep: 33.81", "Ge bonded to 4 Ge, 1.3 Å deep: 33.65"], "structure": {"about": "In Å, with z along the outward normal. The atoms with lines are numbered, and the rest of the species and the slab's nearest atoms follow.", "cell_ang": [[11.313, 0.0, 0.0], [0.0, 11.313, 0.0], [0.0, 0.0, 25.0]], "atoms": ["In1 0.00 0.00 0.00", "C2 1.95 -2.11 -0.91", "C3 -1.32 -1.37 1.04", "Ge4 -0.49 0.46 -2.54", "Ge5 2.68 -2.74 -2.64", "H -2.36 -1.06 0.91", "H -1.08 -1.40 2.10", "H -1.22 -2.37 0.62", "H 2.28 -2.76 -0.10", "H 0.86 -2.16 -0.98", "H 2.30 -1.09 -0.72", "C 1.51 1.20 0.99", "H 2.46 1.15 0.46", "H 1.19 2.24 1.01", "H 1.65 0.85 2.02", "H 3.76 -3.79 -2.27", "H -1.60 1.55 -2.50", "Ge 1.05 -3.95 -3.99", "Ge 3.88 -1.09 -3.97", "Ge -1.67 -1.17 -3.95", "Ge 1.12 1.63 -3.96", "H 2.68 2.98 -1.29", "H -3.01 -2.74 -1.28", "H 5.17 0.44 -1.27", "H -0.48 -5.23 -1.27", "Ge 3.03 2.58 -2.73"]}, "run_times": ["the ground state of a slab in VASP, in PBEsol and then r²SCAN, with its answer to a field (93 atoms): 1,159 s on 16 vCPUs (Intel Xeon).", "the ground state of a slab in VASP, in PBEsol and then r²SCAN and then HSE06 (93 atoms): 2,066 s on 16 vCPUs (Intel Xeon).", "a core hole of a slab in VASP, in PBEsol and then r²SCAN, 5 runs (93 atoms): 477 to 825 s each on 16 vCPUs (AMD EPYC, Intel Xeon).", "a core hole of a slab in VASP, in PBEsol and then r²SCAN and then HSE06, 5 runs (93 atoms): 1,382 to 1,799 s each on 16 vCPUs (AMD EPYC, Intel Xeon)."]}